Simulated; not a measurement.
{"series": "The residual resistivity of Al (fcc) with Pd on sites of Al", "what_changes": "their number", "about": "These values are gathered from the members' own records, and the series may have further members that aren't given here. A pair of members is compared in the methods that have both. The methods disagree on it if two put it in opposite orders, each by more than any stated margin, and it's otherwise too close to tell if one is within that margin. Signs are counted likewise. A percentage is null where the mean size is within the margin. Agreement between methods doesn't show that they're right.", "quantities": [{"quantity": "the residual resistivity, in µΩ·cm", "methods_and_checks": ["The Kubo–Greenwood formula on plane-wave DFT in VASP, with our own extrapolation from an added scattering rate η to none, in three random supercells of about 200 sites, with their atoms at rest after relaxations by a learned potential and then PBEsol. The cells' scatter leaves a value unsure by several per cent or more, in all the methods alike, so close members' order is unsure. We didn't calculate whether a crystal would hold so much disorder. We compared about 680 of our results with about 3 defects for each 100 sites, in PBEsol, with the dilute limit by another method and program, which they needn't match exactly. In hosts with ample carriers, about 530 defects with no spin gave a median of 0.99 times that limit, with four fifths between 0.78 and 1.22 times, and all between 0.3 and 2.5. Another 70 weak scatterers, whose limit is under 5 µΩ·cm, gave 0.8 to 2.3 times, and 34 that were run with spin 0.2 to 1.9. In semimetals and other hosts with few carriers, 46 gave 0.1 to 3.3 times. That leaves out the cases that we call unresolved and ten whose guests lay in another place, and no larger amount was compared. The functionals share these errors, so their spread is no bound on them. This method narrowly passed its lab check on crystals. r²SCAN (or PBEsol, for three with moments) was off by a factor of 1.32 on average, where our limit for passing is 1.35, against the measured residual resistivities of 21 crystals with 2 to 26% of vacancies or solutes. It gave 0.6 to 1.3 times the measured value, but 3.5 times for one nitride whose perfect crystal is unstable. It put in the right order all ten pairs that differ only in amount, and whose measured values differ by over 20%. None had interstitials or exchanged atoms, and none was of NiAl, TiN, Ru, Mo, Rh or Ir."], "members": [{"member": "2.9 for each 100 of all its sites", "r²SCAN": 5.5, "PBEsol": 5.3, "LDA": 5.2}, {"member": "12.0 for each 100 of all its sites", "r²SCAN": 27.2, "PBEsol": 24.9, "LDA": 24.3}], "agreement": {"margin": 2.0, "all methods": {"on_each_member's_sign": {"agree": 2, "disagree": 0}, "on_each_pair's_order": {"agree": 1, "disagree": 0}}, "PBEsol against r²SCAN": {"on_each_member's_sign": {"agree": 2, "disagree": 0}, "on_each_pair's_order": {"agree": 1, "disagree": 0}, "mean_difference": -1.25, "mean_absolute_difference_as_percent_of_the_mean_size": 7.6, "mean_absolute_difference_in_changes_between_members_as_percent_of_their_mean_size": 9.7}, "LDA against r²SCAN": {"on_each_member's_sign": {"agree": 2, "disagree": 0}, "on_each_pair's_order": {"agree": 1, "disagree": 0}, "mean_difference": -1.6, "mean_absolute_difference_as_percent_of_the_mean_size": 9.8, "mean_absolute_difference_in_changes_between_members_as_percent_of_their_mean_size": 12.0}}}]}